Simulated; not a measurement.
{"formula": "LaFe2Ga2B", "space_group": "P4/mmm", "property": "magnetic ordering temperature, exchange couplings and magnons", "method": {"name": "r²SCAN linear response, with a classical Monte Carlo", "program": "The DFT code and UppASD 6.0.2"}, "notes": ["The spins are turned slightly, with all the electrons free to relax, and the energy is mapped on E = −Σ J e·e over pairs of unit vectors, so a positive J favours parallel spins.", "The model leaves out anisotropy, which can hold a collinear order against a small gain.", "The Curie–Weiss temperature is much rougher than an ordering temperature, and can have the wrong sign where couplings compete.", "A coupling's neighbours are the number of such pairs that an atom of its first site has, on average.", "The remaining notes are on the crystal's structure and ground state.", "r²SCAN puts the magnetic metals Cr, Fe and Co too low in energy beside many of their compounds, so one that has been made can seem unstable, most of all where that element is among its competing phases.", "r²SCAN can give a metal moments that are too large, or that the real one lacks, and can choose the wrong order."], "caution": "Some of these results are doubtful; see the notes after them.", "structure": {"cell": {"a": 4.072, "c": 5.707}, "sites": [["La", "1a", 0, 0, 0], ["Fe", "2e", 0, 0.5, 0.5], ["Ga", "2h", 0.5, 0.5, 0.2407], ["B", "1b", 0, 0, 0.5]], "relaxed_in": "r²SCAN", "starting_structure": "a calculated one from the Alexandria database"}, "values": {"neel_temperature_K": null, "mean_field_temperature_K": null, "curie_weiss_temperature_K": 179, "model_keeps_the_order": false, "magnon_bandwidth_meV": null, "mean_spins_with_what_they_induce_μB": {"Fe": 2.26}, "chief_couplings": [{"pair": "Fe–Fe", "distance_Å": 2.88, "neighbours": 2, "spins": "parallel", "J_meV": 83.6}, {"pair": "Fe–Fe", "distance_Å": 2.88, "neighbours": 2, "spins": "opposed", "J_meV": -64.6}, {"pair": "Fe–Fe", "distance_Å": 4.07, "neighbours": 2, "spins": "opposed", "J_meV": -12.9}, {"pair": "Fe–Fe", "distance_Å": 4.07, "neighbours": 2, "spins": "opposed", "J_meV": 11.4}, {"pair": "Fe–Fe", "distance_Å": 5.76, "neighbours": 2, "spins": "parallel", "J_meV": 2.6}, {"pair": "Fe–Fe", "distance_Å": 5.76, "neighbours": 2, "spins": "parallel", "J_meV": -0.6}, {"pair": "Fe–Fe", "distance_Å": 6.39, "neighbours": 4, "spins": "opposed", "J_meV": -2.3}, {"pair": "Fe–Fe", "distance_Å": 6.39, "neighbours": 4, "spins": "parallel", "J_meV": -1.1}, {"pair": "Fe–Fe", "distance_Å": 7.01, "neighbours": 4, "spins": "opposed", "J_meV": -3.3}, {"pair": "Fe–Fe", "distance_Å": 7.01, "neighbours": 4, "spins": "opposed", "J_meV": 1.7}]}, "ground_state": {"method": "r²SCAN", "program": "dft", "energy_above_hull_meV_per_atom": 191, "magnetic_order": "antiferromagnetic"}, "notes_on_the_results": {"notes": ["With all its spins parallel, the crystal lies 37 meV per spin above this order in r²SCAN, which is far more than in the model. So its spins don't follow the model, and none of these values can be relied on.", "In this calculation it is a metal.", "All of one atom's couplings add up to: Fe +318 meV. In such a sum each counts as positive where it favours this order. The model fades them out between 12 and 24 Å, and each sum is of the faded ones, though the chief couplings are given whole. Pairs that the crystal's symmetry relates have different couplings in this order, which no Heisenberg model on a rigid lattice would give. One cause may be that the order strains the cell, so that the pairs' lengths differ from those listed by up to 0.06 Å. The couplings are therefore averaged for all but the magnons, and then add up to: Fe +30.9 meV. In the model, parallel spins lie 7.6 meV per spin below this order, with the structure held.", "Cooled in UppASD, the model ends in another collinear order, 17 meV per spin below this order. That gain is 52.6% of the cooled state's energy. In that state the Fe–Fe pairs at 2.88 Å that are opposed in this order have a mean cosine of +1.00, and the Fe–Fe pairs at 4.07 Å that are opposed in this order have a mean cosine of +1.00.", "In a classical Monte Carlo (UppASD) the cooled state orders at 170 K, against 252 K in mean field. Since that state isn't the collinear order that was calculated, neither of its temperatures is given as a value. Couplings from small turns may not hold so far from the calculated order, so they suggest only that turning some spins would lower it.", "The response is on a k-mesh of 432 points, with a smearing of 0.1 eV.", "A metal's distant couplings converge slowly. In our test on 142 metals of up to 16 atoms, by the force theorem, a k-mesh 1.5 times as fine, with the couplings faded out by 36 Å, changed the mean-field temperature by a median 1%. It changed those stiffnesses and magnon speeds that we would give as values by a median 3%, and one in ten by over 14%, and it reversed the order's stability against small turns in 9 of the metals.", "The remaining notes are on the crystal's structure and ground state.", "In its magnetic order, a distortion strains the crystal by up to 1.0%, which is averaged out in the structure that is given."]}, "run_times": {"this_property": ["r²SCAN single point (12 atoms, 96 k-points, spin-polarised, light settings): 22 s on 4 vCPUs (Intel Xeon).", "r²SCAN single point with exchange couplings (12 atoms, 432 k-points, spin-polarised): 25 min on 8 vCPUs (Intel Xeon).", "UppASD, classical Heisenberg Monte Carlo temperature scan with the model's ground state and spin waves (4 spins and 2,456 couplings per cell, supercells of some thousands of spins): 6.6 min on 4 vCPUs (AMD EPYC).", "Together these used 3.8 vCPU-hours."]}}